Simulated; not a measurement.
{"formula": "C18H10Cl4N2", "space_group": "P-1", "property": "relaxed structure and formation energy", "method": {"name": "r²SCAN+rVV10", "program": "dft", "known_error": "On molecular and organic crystals with hydrogen in our tests, none with a Hubbard U, it put 14 formation energies 0.1 eV per atom below their measured enthalpies, and made volumes 5% too small, on average. Its competing phases and elements may have used any of our builds. Put on one zero, their energies agreed within 0.13 meV per atom in nine of ten, but about one magnetic run in fifty ended in another state."}, "notes": ["The hull is built from a list of measured and predicted phases of these elements, in the same method. Most of those were relaxed by a learned potential and then loosely by DFT, which in a few left the potential's cell as it was.", "The formation energy leaves out zero-point energy, which matters with so much hydrogen.", "The cohesive energy is relative to free atoms, and not to free molecules.", "An organic compound can lie far above the hull and still keep, since its bonds change only over high barriers.", "The groups are judged by their atoms' distances, and leave out bonds to metals.", "A label such as C1 counts that element's sites, in the structure's order.", "The formation energy is relative to graphite, H₂ molecules, N₂ molecules and Cl₂ molecules.", "Our list of phases has no other structure of this formula, so none was compared.", "In a crystal of molecules, the gap in r²SCAN+rVV10 was typically 35 to 45% narrower than by G₀W₀ in our tests."], "values": {"formation_energy_eV_per_atom": -0.022, "energy_above_hull_meV_per_atom": 303, "cohesive_energy_eV_per_atom": 5.23, "band_gap_eV": 3.01, "gap_is_direct": false, "least_direct_gap_eV": 3.03, "density_g_per_cm3": 1.68, "volume_Å3_per_atom": 11.54, "magnetic_order": "none", "covalent_groups_of_non_metals_per_formula_unit": {"C18H10Cl4N2": 1}, "dimensions_of_bonding": 0, "is_polar": false, "nearest_neighbours_Å": {"C–H": 1.08, "C–N": 1.31, "C–C": 1.37, "C–Cl": 1.71}, "neighbours": {"C1, C2, C5, C6, C8, C10 and C13": "1 H at 1.08 to 1.09 Å and 2 C at 1.37 to 1.41 Å (C–C–C 120 to 121°)", "C3, C4 and C12": "3 C at 1.38 to 1.50 Å", "C7": "1 H at 1.08 Å and 2 N at 1.31 and 1.36 Å (N–C–N 114°)", "C9, C14, C15 and C16": "2 C at 1.39 to 1.41 Å (118 to 121° apart) and 1 Cl at 1.71 to 1.72 Å", "C11 and C17": "1 N at 1.37 to 1.38 Å and 2 C at 1.39 to 1.41 Å", "C18": "2 H at 1.08 and 1.09 Å (108° apart), 1 N at 1.47 Å and 1 C at 1.50 Å (N–C–C 111°)", "H1, H2, H3, H4, H5, H6, H7, H8, H9 and H10": "1 C at 1.08 to 1.09 Å", "N1": "2 C at 1.31 and 1.37 Å (104° apart)", "N2": "3 C (1 at 1.36, 1 at 1.38 and 1 at 1.47 Å)", "Cl1, Cl2, Cl3 and Cl4": "1 C at 1.71 to 1.72 Å"}, "lowest_mixture_of_other_formulas": [{"formula": "C", "share_of_atoms": 0.529}, {"formula": "NH4(HCl)3Cl", "space_group": "R3c", "share_of_atoms": 0.235, "formation_energy_eV_per_atom": -0.674, "structure_is_by_analogy": true}, {"formula": "NH4Cl", "space_group": "P-43m", "share_of_atoms": 0.235, "formation_energy_eV_per_atom": -0.706, "structure_is_from": "the Materials Project"}], "energy_above_that_mixture_meV_per_atom": 303}, "structure": {"cell": {"a": 4.866, "b": 12.521, "c": 13.035, "alpha": 84.37, "beta": 88.43, "gamma": 83.02}, "sites": [["C", "2i", 0.0111, 0.3493, 0.4056], ["C", "2i", 0.0186, 0.9426, 0.6244], ["C", "2i", 0.0696, 0.2462, 0.3689], ["C", "2i", 0.0815, 0.8393, 0.5888], ["C", "2i", 0.1845, 0.039, 0.3021], ["C", "2i", 0.1887, 0.6327, 0.5196], ["C", "2i", 0.2449, 0.0721, 0.0338], ["C", "2i", 0.2755, 0.2249, 0.2927], ["C", "2i", 0.2812, 0.2714, 0.8285], ["C", "2i", 0.2881, 0.8176, 0.5128], ["C", "2i", 0.297, 0.1994, 0.9174], ["C", "2i", 0.3331, 0.1234, 0.2595], ["C", "2i", 0.3407, 0.7167, 0.4789], ["C", "2i", 0.378, 0.6989, 0.0053], ["C", "2i", 0.3997, 0.6261, 0.0936], ["C", "2i", 0.4302, 0.3597, 0.824], ["C", "2i", 0.4677, 0.214, -0.0002], ["C", "2i", 0.4523, 0.8984, 0.8235], ["H", "2i", 0.127, 0.4137, 0.373], ["H", "2i", 0.1326, 1.0078, 0.5923], ["H", "2i", 0.1768, 0.0012, 0.0766], ["H", "2i", 0.2315, 0.9589, 0.276], ["H", "2i", 0.2314, 0.5536, 0.4914], ["H", "2i", 0.2793, 0.8524, 0.8175], ["H", "2i", 0.3913, 0.2901, 0.2614], ["H", "2i", 0.4061, 0.8822, 0.4823], ["H", "2i", 0.3702, 0.9838, 0.8188], ["H", "2i", 0.5011, 0.7008, 0.4213], ["N", "2i", 0.1604, 0.1104, 0.941], ["N", "2i", 0.4309, 0.1296, 0.0731], ["Cl", "2i", 0.0765, 0.2497, 0.729], ["Cl", "2i", 0.1694, 0.6795, 0.9059], ["Cl", "2i", 0.2148, 0.5176, 0.1021], ["Cl", "2i", 0.3998, 0.455, 0.7196]], "relaxed_in": "r²SCAN+rVV10", "before_relaxation": {"source": "a measured one from the Crystallography Open Database", "space_group": "P-1", "cell": {"a": 4.979, "b": 12.523, "c": 13.184, "alpha": 84.14, "beta": 87.93, "gamma": 83.41}, "sites": [["C", "2i", 0.0086, 0.3474, 0.4056], ["C", "2i", 0.0263, 0.942, 0.6272], ["C", "2i", 0.0614, 0.2463, 0.3685], ["C", "2i", 0.0837, 0.8404, 0.5917], ["C", "2i", 0.1728, 0.0404, 0.3002], ["C", "2i", 0.1883, 0.637, 0.5199], ["C", "2i", 0.241, 0.0725, 0.0333], ["C", "2i", 0.2683, 0.2251, 0.2914], ["C", "2i", 0.284, 0.2726, 0.8307], ["C", "2i", 0.2917, 0.819, 0.5142], ["C", "2i", 0.2967, 0.2001, 0.9183], ["C", "2i", 0.3204, 0.1257, 0.2579], ["C", "2i", 0.3398, 0.7199, 0.4795], ["C", "2i", 0.3821, 0.6988, 0.0057], ["C", "2i", 0.3998, 0.6268, 0.0929], ["C", "2i", 0.4334, 0.3591, 0.8257], ["C", "2i", 0.463, 0.215, 0.0003], ["C", "2i", 0.466, 0.8974, 0.8239], ["H", "2i", 0.1081, 0.4049, 0.3796], ["H", "2i", 0.1261, 0.9994, 0.6007], ["H", "2i", 0.179, 0.0099, 0.0691], ["H", "2i", 0.2128, 0.9705, 0.2777], ["H", "2i", 0.223, 0.568, 0.4951], ["H", "2i", 0.3133, 0.855, 0.8162], ["H", "2i", 0.3695, 0.2815, 0.2637], ["H", "2i", 0.3956, 0.8749, 0.4874], ["H", "2i", 0.3961, 0.975, 0.8155], ["H", "2i", 0.4751, 0.7069, 0.4281], ["N", "2i", 0.1589, 0.1109, 0.9413], ["N", "2i", 0.4236, 0.1303, 0.0732], ["Cl", "2i", 0.081, 0.2516, 0.7321], ["Cl", "2i", 0.1764, 0.6796, 0.9072], ["Cl", "2i", 0.2132, 0.5182, 0.102], ["Cl", "2i", 0.4088, 0.4548, 0.7216]]}}, "measured": ["Measured at 100 K: a = 4.979 Å, b = 12.523 Å, c = 13.184 Å, α = 84.14°, β = 87.93° and γ = 83.41° (Wright et al., Dalton transactions, 2012; COD 7019055). The relaxed volume is 3.4% smaller. In the measured cell, the relaxed fractional coordinates put every atom but H within 0.07 Å of its measured place, and every H within 0.20 Å. A measured place of H is often rough, above all where it was found with X-rays, which hardly see H and put it too near the atom that it is bonded to."], "notes_on_the_results": {"notes": ["DFT reaches this structure both by itself and after a learned potential has taken the relaxation's first steps. No distortion of lower symmetry was looked for, except any that an order of spins or orbitals brings, so the crystal may be unstable against one.", "The strongest bonds, judged by their lengths, form separate C₁₈H₁₀N₂Cl₄ groups, and the shortest contact between those is H–N at 2.31 Å. Between atoms other than H it is C–C at 3.05 Å.", "No moments survive from a start with parallel spins.", "The band gap is indirect, from the zone-boundary point k = (0.5, 0.5, 0.5) to Γ. The least direct gap lies at Γ. Here k is in the reciprocal axes of the conventional cell."]}, "run_times": {"relaxation_and_ground_state": ["The learned potential PET-MAD, first guess at the structure, which DFT may not use (68 atoms): 60 s on 4 vCPUs (AMD EPYC).", "r²SCAN+rVV10 single point, 2 runs (68 atoms, 12 k-points, spin-polarised): 35 to 36 s each on 16 vCPUs (Intel Xeon).", "r²SCAN+rVV10 relaxation, 4 runs (68 atoms): from 26 s (16 k-points, 2 steps) to 87 s (12 k-points, 13 steps) on 16 vCPUs (Intel Xeon), summing to 3.6 min.", "r²SCAN+rVV10 single point with band energies, 3 runs (68 atoms, 16 k-points): from 17 s (bands at 15 k-points) to 40 s (bands at 29 k-points) on 16 vCPUs, summing to 82 s.", "Together these used 1.7 vCPU-hours."]}}